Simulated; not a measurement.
{"material": "amorphous Ge₃₂As₂₈Se₄₀", "nominal_atomic_percent": {"As": 28.0, "Ge": 32.0, "Se": 40.0}, "how_its_cells_were_made": "A learned potential (a NEP) cooled 6 melts of about 100 atoms (starting temperature 1200 K) at 0.7 K/ps, under 0.3 GPa, and another, PET-MAD, annealed them. VASP, in r²SCAN+rVV10 without spin, then relaxed each glass's atoms and volume at 0 K. The melts were cooled under a load, which was chosen to bring six trial glasses near their measured densities. So fast a quench leaves more disorder than a real glass has, and the composition may really crystallise or unmix.", "cell": "Number 1 of 6. One cell's values scatter about the glass's.", "atoms_in_the_cell": {"As": 28, "Ge": 32, "Se": 40}, "structure": {"method": "A learned potential's quench, last relaxed in r²SCAN+rVV10 by our DFT code.", "cubic_cell_side_angstrom": 13.997, "positions_angstrom": {"As": [[5.38, 6.94, 13.9], [5.37, 13.21, 2.35], [7.74, 9.81, 11.95], [5.04, 13.86, 4.7], [11.52, 10.89, 12.65], [4.48, 7.5, 11.64], [7.9, 11.94, 13.2], [13.71, 9.68, 12.49], [12.69, 9.03, 2.37], [3.13, 11.56, 12.18], [13.98, 13.54, 11.66], [10.42, 0.52, 11.18], [11.14, 8.05, 4.13], [2.55, 10.24, 3.41], [11.03, 7.08, 11.2], [4.59, 10.2, 0.64], [2.59, 9.12, 11.95], [6.91, 1.35, 4.25], [11.95, 5.64, 1.32], [11.03, 5.64, 3.6], [1.85, 8.79, 9.65], [11.76, 11.19, 5.73], [6.28, 2.6, 1.07], [11.86, 12.52, 10.76], [13.77, 10.06, 10.01], [3.28, 11.94, 1.81], [13.91, 10.03, 6.32], [0.82, 11.77, 13.21]], "Ge": [[3.68, 4.63, 5.29], [7.38, 8.6, 0.08], [2.03, 2.7, 5.73], [8.02, 3.04, 11.52], [0.46, 13.54, 4.44], [13.99, 2.01, 8.03], [5.56, 8.29, 7.62], [7.48, 12.73, 7.92], [5.87, 3.15, 5.58], [1.4, 5.58, 2.56], [5.38, 4.42, 13.55], [10.04, 8.95, 12.34], [10.23, 4.02, 0.42], [10.97, 0.47, 13.58], [8.58, 6.29, 3.18], [8.49, 12.98, 11.07], [7.68, 6.0, 7.08], [3.89, 7.99, 1.57], [8.83, 0.44, 5.49], [3.22, 10.63, 8.67], [12.28, 8.18, 9.43], [7.45, 1.89, 9.26], [4.64, 9.64, 4.59], [1.56, 11.49, 5.22], [13.51, 8.36, 4.55], [5.89, 11.76, 5.9], [12.44, 13.57, 5.82], [0.34, 5.11, 9.71], [10.17, 12.2, 0.24], [2.75, 5.66, 11.59], [9.12, 7.55, 9.49], [12.04, 11.21, 3.26]], "Se": [[7.09, 1.47, 13.07], [8.98, 11.41, 9.34], [2.85, 12.56, 10.05], [10.62, 8.85, 7.92], [1.7, 7.31, 0.94], [9.44, 5.32, 8.41], [7.56, 8.3, 6.32], [10.22, 1.83, 1.36], [3.11, 3.92, 13.16], [9.19, 0.94, 7.9], [0.41, 6.16, 11.86], [5.63, 2.73, 7.99], [7.91, 4.51, 5.23], [3.34, 4.24, 2.83], [13.51, 12.84, 2.37], [4.91, 7.37, 3.58], [13.72, 3.36, 6.13], [9.63, 8.07, 0.58], [10.98, 1.08, 4.7], [6.42, 13.93, 10.25], [2.67, 4.86, 9.34], [3.19, 12.21, 6.84], [13.26, 0.99, 13.45], [8.17, 4.93, 1.18], [3.51, 8.53, 6.48], [0.98, 6.51, 4.72], [9.81, 11.64, 2.48], [12.8, 13.93, 8.13], [6.67, 10.06, 1.84], [2.28, 1.51, 7.82], [13.24, 6.44, 8.1], [4.33, 1.07, 1.18], [10.21, 3.88, 12.01], [5.49, 10.06, 9.21], [8.55, 12.08, 5.52], [6.5, 4.86, 11.48], [1.83, 1.29, 3.73], [13.74, 4.06, 1.76], [5.63, 6.03, 8.3], [13.27, 3.01, 10.04]]}}, "density": {"method": "The volume that VASP's r²SCAN+rVV10 gave after the learned potential's quench.", "known_error": "It was about 4% under the measured density in 32 chalcogenide glasses and films.", "g_per_cm3": 4.59}, "thermal_conductivity": {"method": "Calculated by the harmonic theory of Allen and Feldman, in r²SCAN+rVV10 without spin, by our plane-wave PAW DFT code. That relaxed the cell's atoms again at its volume, to 0.003 eV/Å, and found its force constants by perturbation theory, at 300 eV and Γ. They were interpolated to 4×4×4 wavevectors, with the long-ranged forces of the Born charges. A mode's diffusivity sums its couplings to the others by the heat flux, and we gave that sum's delta function a Gaussian's standard deviation of 0.44 meV, which is four spacings of the lower half of the modes. The modes have Bose–Einstein statistics, and the structure is frozen at every temperature. Anharmonicity, the long free paths of sound waves, any electrons' heat and a film's interfaces are left out.", "known_error": "It usually reads low, and it failed its check on changes. For about 35 chalcogenide glasses and films at room temperature, it gave a median of about 0.75 of the measured value, and 0.6 to 1.15 for eight in ten. Most bulk selenides read about 0.7, as did Ge₂Sb₂Te₅, the best-measured film, while one laboratory's films and two Te-rich glasses mostly read high. It followed the changes among bulk Ge–Ga–Se glasses, but among like tellurides it did worse than assuming none. Other temperatures are unchecked, and many such glasses soften or crystallise below 600 K.", "at_300_k_w_per_m_k": 0.185, "along_x_y_and_z_at_300_k_w_per_m_k": [0.188, 0.196, 0.171], "by_temperature_w_per_m_k": {"100 K": 0.164, "150 K": 0.176, "200 K": 0.181, "250 K": 0.184, "300 K": 0.185, "400 K": 0.187, "500 K": 0.187, "600 K": 0.188}}, "dielectric_response": {"method": "Perturbation theory in r²SCAN+rVV10 by our DFT code, on one shifted k-point, with the ions' part from the harmonic modes at Γ. One soft mode can dominate that part in a cell.", "known_error": "These weren't checked against measurements, and defect levels in a quenched cell's gap can inflate them. In 99 chalcogenide cells the electronic constant was a median 6% above that of a method in VASP, and the static one 9%. In this cell, the program warned that the k-points may be too few for this response.", "electronic_dielectric_constant": 9.88, "static_dielectric_constant": 15.6, "mean_born_charges_e": {"As": -0.07, "Ge": 2.11, "Se": -1.64}}, "run_times": ["r²SCAN+rVV10 relaxation, perturbation theory with a field and Allen–Feldman sums in our DFT code (100 atoms): 885 s on 16 vCPUs (AMD EPYC)."]}